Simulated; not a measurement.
{"formula": "Mo2As3", "space_group": "C2/m", "property": "plasma frequency and Fermi velocity", "method": {"name": "r²SCAN", "program": "The DFT code and BoltzTraP2 26.3.1", "known_error": "In our tests on 28 metals, its plasma frequencies missed the measured ones by 13% in the median and were mostly too high, most of all in the magnets Fe and FeSn, at 1.7 and 2.6 times the measured."}, "notes": ["BoltzTraP2 interpolated the bands from 925 irreducible k-points. The sums over the Fermi surface are at 300 K, without spin–orbit coupling. The plasma frequency is Drude's, unscreened. All electrons are taken to have one mean free path λ, which isn't calculated. Correlations that make electrons heavier are left out."], "structure": {"cell": {"a": 13.417, "b": 3.273, "c": 9.669, "beta": 124.75}, "sites": [["Mo", "4i", 0.1493, 0, 0.3657], ["Mo", "4i", 0.2518, 0, 0.128], ["As", "4i", 0.0868, 0, 0.8152], ["As", "4i", 0.3709, 0, 0.4532], ["As", "4i", 0.3953, 0, 0.8709]], "relaxed_in": "r²SCAN", "starting_structure": "a calculated one from the Materials Project"}, "values": {"plasma_frequency_eV": 2.06, "rms_fermi_velocity_1e5_m_per_s": 2.78, "resistivity_times_mean_free_path_1e-16_ohm_m2": 35.6, "lowest_plasma_frequency_eV": 1.53, "highest_plasma_frequency_eV": 2.44, "resistivity_times_mean_free_path_along_best_axis_1e-16_ohm_m2": 27.8, "resistivity_times_mean_free_path_along_worst_axis_1e-16_ohm_m2": 55.5}, "ground_state": {"method": "r²SCAN", "program": "dft", "energy_above_hull_meV_per_atom": 0, "magnetic_order": "none"}, "notes_on_the_results": {"notes": ["The plasma frequency is 2.44 eV at 4° from the normal to the bc plane, 2.09 at 4° from c and 1.53 along b, with a root mean square of 2.06.", "The resistivity times λ is 27.8 × 10⁻¹⁶ Ω m² at 15° from a, 33.1 at 15° from the normal to the ab plane and 55.5 along b, with a harmonic mean of 35.6."]}, "run_times": {"this_property": ["r²SCAN single point with band energies, 5 runs (10 atoms, 288 k-points): from 13 s (bands at 128 k-points) to 30 s (bands at 925 k-points) on 16 vCPUs (AMD EPYC), summing to 92 s.", "BoltzTraP2, band interpolation and Boltzmann transport, 3 runs (10 atoms, 7 bands): from 3 s (128 irreducible k-points) to 6 s (925 irreducible k-points) on 4 vCPUs (AMD EPYC), summing to 13 s.", "Together these used 25 vCPU-minutes."]}}